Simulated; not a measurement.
{"formula": "Na2CeInSe4", "space_group": "P2/m", "property": "band gap", "method": {"name": "HSE06, without phonons or spin–orbit coupling", "program": "dft", "known_error": "We have no test on such magnets, and in our tests on 44 magnetic insulators of 3d metals HSE06 missed the measured gap by 0.7 eV on average."}, "notes": ["The least direct gap is taken within one spin.", "HSE06 with spin–orbit coupling isn't set up here for magnets.", "Spin–orbit coupling, which is left out, splits a partly filled f shell, and may change this gap markedly.", "The remaining notes are on the crystal's structure and ground state.", "r²SCAN leaves the 4f electron of trivalent Ce at the Fermi level, which can make an insulator a metal. A partly filled 4f shell has several states in r²SCAN, and a calculation can end in one that is up to 0.1 eV per atom above the lowest.", "r²SCAN+rVV10 can give a metal moments that are too large, or that the real one lacks, and can choose the wrong order."], "caution": "Some of these results are doubtful; see the notes after them.", "values": {"band_gap_eV": 1.41, "gap_type": "between opposite spins", "valence_top_at": "Γ", "conduction_bottom_at": "Γ", "least_direct_gap_eV": 1.43, "least_direct_gap_at": "Γ", "band_gap_with_spin_orbit_eV": null}, "structure": {"cell": {"a": 7.144, "b": 4.129, "c": 7.347, "beta": 109.25}, "sites": [["Na", "1a", 0, 0, 0], ["Na", "1e", 0.5, 0.5, 0], ["Ce", "1f", 0, 0.5, 0.5], ["In", "1g", 0.5, 0, 0.5], ["Se", "2m", 0.2568, 0, 0.7403], ["Se", "2n", 0.2736, 0.5, 0.2713]], "relaxed_in": "r²SCAN+rVV10", "starting_structure": "a calculated one from the Alexandria database"}, "ground_state": {"method": "r²SCAN+rVV10", "program": "dft", "energy_above_hull_meV_per_atom": 40, "band_gap_eV": 0.0, "magnetic_order": "ferromagnetic", "kind_of_order_is_decided_in_this_method": false}, "notes_on_the_results": {"notes": ["The valence top is in the minority spin, and the conduction bottom in the other.", "HSE06's state is the lower of two that were found with the d or f orbitals filled differently, by 21 meV per atom.", "The structure was relaxed as a metal's, since r²SCAN+rVV10 leaves it no gap.", "The remaining notes are on the crystal's structure and ground state.", "The magnetic order is undecided, since the lowest states are too close to rank with confidence."]}, "run_times": {"this_property": ["HSE06 single point with band energies, 2 runs (8 atoms, 80 k-points, bands at 8 k-points, spin-polarised): 5.0 to 10 min each on 16 vCPUs (Intel Xeon).", "PBEsol+U single point, 2 runs (8 atoms, 12 k-points, spin-polarised): 8 to 82 s each on 4 vCPUs (Intel Xeon).", "PBEsol+U search for the lowest filling of the orbitals (8 atoms, 12 k-points, spin-polarised, light settings): 23 s on 4 vCPUs (Intel Xeon).", "Together these used 4.2 vCPU-hours."]}}